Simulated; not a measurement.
{"formula": "Ba4P", "space_group": "Fdd2", "property": "plasma frequency and Fermi velocity", "method": {"name": "r²SCAN+rVV10", "program": "The DFT code and BoltzTraP2 26.3.1", "known_error": "In our tests on 28 metals, its plasma frequencies missed the measured ones by 13% in the median and were mostly too high, most of all in the magnets Fe and FeSn, at 1.7 and 2.6 times the measured."}, "notes": ["BoltzTraP2 interpolated the bands from 450 irreducible k-points. The sums over the Fermi surface are at 300 K, without spin–orbit coupling. The plasma frequency is Drude's, unscreened. All electrons are taken to have one mean free path λ, which isn't calculated. Correlations that make electrons heavier are left out.", "These are the figures of the magnetic order that is given, and can change much with that order."], "caution": "Some of these results are doubtful; see the notes after them.", "values": {"plasma_frequency_eV": 0.58, "rms_fermi_velocity_1e5_m_per_s": 1.72, "resistivity_times_mean_free_path_1e-16_ohm_m2": 273, "lowest_plasma_frequency_eV": 0.48, "highest_plasma_frequency_eV": 0.73, "resistivity_times_mean_free_path_along_best_axis_1e-16_ohm_m2": 210, "resistivity_times_mean_free_path_along_worst_axis_1e-16_ohm_m2": 333, "spin_polarisation_of_current_percent": 21}, "structure": {"cell": {"a": 15.191, "b": 15.409, "c": 9.171}, "sites": [["Ba", "16b", 0.1228, 0.0892, 0], ["Ba", "16b", 0.1184, 0.0882, 0.4862], ["P", "8a", 0, 0, 0.2279]], "relaxed_in": "r²SCAN+rVV10", "starting_structure": "a calculated one from the Alexandria database"}, "ground_state": {"method": "r²SCAN+rVV10", "program": "dft", "energy_above_hull_meV_per_atom": 43, "magnetic_order": "ferromagnetic", "kind_of_order_is_decided_in_this_method": false}, "notes_on_the_results": {"notes": ["The plasma frequency is 0.73 eV along a, 0.48 along c and 0.48 along b, with a root mean square of 0.58.", "The resistivity times λ is 210 × 10⁻¹⁶ Ω m² along a, 309 along c and 333 along b, with a harmonic mean of 273.", "The mean plasma frequency is 0.45 eV for the majority spin and 0.36 eV for the minority spin, which add in squares. In these sums the two spins have 0.09 and 0.14 states per eV and atom, with root-mean-square velocities of 2.19 and 1.37 × 10⁵ m/s. With one relaxation time, the current's spin polarisation is 21%, in favour of the majority spin.", "In this method it has few carriers, whose number rests on a slight overlap of the bands, so these figures are only rough.", "The remaining notes are on the crystal's structure and ground state.", "DFT often gives a metal weak moments that the real one lacks, so this one's may not be real."]}, "run_times": {"this_property": ["r²SCAN+rVV10 single point with band energies, 7 runs (10 atoms, 6×6×6 k-mesh, spin-polarised): from 73 s (bands at 36 k-points) to 2.3 min (bands at 320 k-points) on 16 vCPUs (AMD EPYC), summing to 13 min.", "BoltzTraP2, band interpolation and Boltzmann transport, 4 runs (10 atoms, 15 bands): from 3 s (36 irreducible k-points) to 4 s (450 irreducible k-points) on 4 vCPUs (Intel Xeon), summing to 14 s.", "Together these used 3.5 vCPU-hours."]}}